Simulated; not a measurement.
{"subject": "A step of wet etching: the Si–Si bond of Si(OH)–Si under the dimer of a nine-atom cage cut from Si(100) and capped with H, attacked in water by H₂O₂, as an oxidant, with 3 further water molecules", "context": "The cluster is a free molecule that stands for one site of silicon, with no lattice to hold it. The etchant is met in peroxide baths. Clusters and etchants are crossed systematically, so this needn't be a workable etch, and one step's rate isn't a film's etch rate.", "cluster_smiles": "O[Si:1]12[SiH2][SiH]3[SiH2][SiH]1[SiH2][SiH]([SiH2]3)[SiH2:2]2", "etchant_smiles": "[OH:3][OH:4]", "numbered_atoms": "1 is the centre, 2 leaves it, and 3 or an atom like it attacks, and parts from 4. Protons on N, O, S and halogens are free to move, so the names are of the starting forms.", "total_charge": 0, "method": {"search": "A learned potential (OrbMol-v2), with a correction for the solvent that we fitted to DFT, searched at random for the complexes, intermediates and saddles, with protons passing directly or by way of the other molecules. It kept only paths on which the named etchant breaks the named bond, though a water may bind the centre too, and which leave the cluster's other bonds whole. So an attack by another of the molecules, on another bond or on a capping group may be faster. Most of that search ran on a quicker network that we taught to copy the potential, which then refined the lowest. All structures are closed shells, so no path by way of radicals, or of the solid's own electrons and holes, was searched.", "structures_and_vibrations": "B3LYP-D4 in PySCF, in a C-PCM continuum of water with SMD's radii (but at least 2 Å for metals), then converged the lowest candidates, followed each saddle downhill to both its ends by relaxations in short steps, and gave the vibrations, by differences of its forces. Its basis is def2-SVP on H to F, and def2-TZVP on heavier atoms without the main groups' f functions, with diffuse functions on N, chalcogens and halogens. Every structure, vibration and energy here is from DFT or beyond. ", "energies": "Final energies are single points by PySCF, in the def2-TZVPD basis with density fitting, in SMD's continuum of water at 25 °C, with SMD18's radii for Br and I and at least 2 Å for each metal. Elements past Kr have def2's scalar-relativistic core potentials, and there is no other relativity, no spin–orbit coupling and no counterpoise correction. The second continuum is C-PCM, with 1.2 times the van der Waals radii (1.32 Å for H, and at least 2.4 Å for metals) and no surface tensions. The values in a vacuum are on the same structures. There most ions with two or more negative charges don't bind their last electrons, which only the basis holds in. CCSD(T) is a composite estimate of its basis limit in a vacuum, with ωB97M-V's solvation energy added: Hartree–Fock in quadruple zeta, MP2's correlation extrapolated from triple and quadruple zeta (both by PySCF), and Psi4's DLPNO-CCSD(T) less its local MP2 in triple zeta, with its normal cut-offs, but for a tight one on pairs and looser ones on triples. The bases are jun-cc-pV(n+d)Z for H, B to F and Al to Cl, cc-pwCVnZ for the d block, and aug-cc-pwCVnZ less its highest diffuse shell for the heavier p block, with core potentials from Cu on. The d block's outer cores and the heavier p block's d shells are correlated, and other cores are frozen. On 14 small reactions of ours, the local approximation was 0.014 eV (0.6% of their mean size) from canonical CCSD(T) on average, and at most 0.04 eV (3%), and bound every complex a little too weakly.", "charges_and_bond_orders": "Charges, Wiberg's bond orders (both in intrinsic atomic orbitals) and frontier levels are ωB97M-V's in SMD. Atoms are numbered by their lines in that point's own structure, and angles are in degrees.", "free_energies": "A free energy adds to each method's energy the zero-point and thermal terms of a rigid rotor and harmonic oscillator, with Grimme's free-rotor entropy for soft modes, at 1 mol/L. Each state is the lowest arrangement that was found for it, with no symmetry number or entropy of conformers, so values are for one bond. Changes of conformer and of hydrogen bonds, the moves of protons away from an intermediate's centre or within the reactants' and products' complexes, and a metal's uptake of water are all taken to be fast.", "barriers_and_rates": "The barrier is the largest rise in free energy along the path, from the separate reactants, their complex, or any intermediate that is reached before that rise's top. B3LYP-D4, with estimated thermal terms, judges which minima off the path are so reached. But where such a minimum seemed deep enough to raise the barrier, and its way in lay within about 30 kJ/mol of that top, ωB97M-V at 25 °C settles it for all methods. Every method's barrier is along the path that is lowest by ωB97M-V, which needn't be its own lowest. Rates are Eyring's, with no tunnelling or recrossing. The continuum is that of pure water at 25 °C at every temperature, which is a rough stand-in for a hot or concentrated bath, and its own entropy is counted in the energy. Bringing molecules together costs a gas's entropy here, so a barrier from the separate reactants probably grows too fast with temperature, by roughly 15 kJ/mol in 100 K, and these rates give no reliable activation energy."}, "known_errors": "These calculations missed their check against measurements, in every method. On 31 measured rates of molecules in water, ωB97M-V's barriers are 13 kJ/mol (17%) off on average, which is over a hundredfold in rate. It orders 49 of 53 clearly different pairs of molecules' rates rightly, but its differences are about as far off as the measured ones are large. Against 19 etch rates of Si, Ge and their compounds, each taken as one site's barrier, it's 27 kJ/mol (30%) off, and orders only 16 of 21 clear pairs rightly, so it doesn't predict selectivities. Its 22 activation energies are 30 kJ/mol (51%) too low on average. No molecule tested an oxidation, fluoride's attack on Si, or any bond of Si or Ge but Si–O, and nothing tested HfO₂, ZrO₂, a low-k film or any III–V compound but AlN. For Si–Si and Si–H bonds, ωB97M-V's barriers are 4 kJ/mol (5%) off on average against five etch rates of silicon, in baths with no oxidant. In our oxidations by peroxides, ωB97M-V is on average 14 kJ/mol (about 12% of the barrier) above CCSD(T) at 100 highest saddles whose O–O is over 1.7 Å, by up to 49, but on average level with it at 292 shorter ones. So a barrier with a long O–O is probably too high, and its choice between two mechanisms with unlike O–O lengths is unreliable. The products' complex is the lowest oxidised form that was found, which may lie further steps beyond the last saddle. In our own tests, three new searches in place of the one, with an earlier and less thorough way of following them up, moved 102 barriers by 4 kJ/mol (6%) on average, 13 of them by over 10, and by at most 26. Converging and vibrating the structures again in a triple-zeta basis on every atom moved 21 smaller cases' barriers by 1.2 kJ/mol (1.4%) on average, and by at most 4. The forces leave out the grid's response. Adding it, on a finer grid, moved 34 structures' free energies by 0.3 kJ/mol on average (0.4% of a typical barrier), and by at most 3.", "separate_reactants": {"about": "The zero of every level is the cluster alone at 1 mol/L, and the etchant together with its waters at 1 mol/L, each in the continuum.", "cluster": {"centre": "Si2", "centre's_charge": 0.56, "centre's_neighbours": [{"atoms": "Si2–Si10", "group": "SiH₂(Si), which leaves", "length_ang": 2.359, "bond_order": 0.94, "charge": 0.19}, {"atoms": "Si2–O1", "group": "OH", "length_ang": 1.675, "bond_order": 0.75, "charge": -0.89, "hydrogen_bonds_accepted": 0, "angle_from_the_leaving_atom": 116}, {"atoms": "Si2–Si3", "group": "SiH₂(Si)", "length_ang": 2.351, "bond_order": 0.97, "charge": 0.21, "angle_from_the_leaving_atom": 105}, {"atoms": "Si2–Si8", "group": "SiH(Si)(Si)", "length_ang": 2.385, "bond_order": 0.92, "charge": -0.01, "angle_from_the_leaving_atom": 104}], "highest_filled_eV": -8.771, "lowest_empty_eV": 0.024}, "etchant_with_its_waters": {"molecules": "H₂O₂ + 3 H₂O", "highest_filled_eV": -10.452}}, "mechanism": "oxidation in several steps", "lowest_path_found": [{"point": "the reactants' complex", "molecules": "Si₉H₁₄O + H₂O₂ + 3 H₂O", "free_energy_at_25_C_kJ_per_mol": {"ωB97M-V": 19.6, "PBE0-D3(BJ)": 17.6, "r²SCAN-D4": 17.0, "LC-ωPBE-D3(BJ)": 19.7, "ωB97M-V in C-PCM": 19.8}, "energy_without_thermal_terms_by_ωB97M-V_kJ_per_mol": -37.1, "centre": "Si2", "centre's_charge": 0.55, "centre's_neighbours": [{"atoms": "Si2–Si10", "group": "SiH₂(Si), which leaves", "length_ang": 2.353, "bond_order": 0.97, "charge": 0.22}, {"atoms": "Si2–O1", "group": "OH", "length_ang": 1.671, "bond_order": 0.76, "charge": -0.87, "hydrogen_bonds_accepted": 1, "angle_from_the_leaving_atom": 111}, {"atoms": "Si2–Si3", "group": "SiH₂(Si)", "length_ang": 2.359, "bond_order": 0.94, "charge": 0.2, "angle_from_the_leaving_atom": 105}, {"atoms": "Si2–Si6", "group": "SiH(Si)(Si)", "length_ang": 2.383, "bond_order": 0.92, "charge": -0.01, "angle_from_the_leaving_atom": 105}]}, {"point": "saddle 1", "what": "Between the two ends of its descents, Si2–O12 forms and H31 moves from O12 to O13.", "unstable_mode_per_cm": "237i", "that_mode_mostly_changes": ["O12–H31", "O13–H31"], "free_energy_at_25_C_kJ_per_mol": {"ωB97M-V": 75.9, "PBE0-D3(BJ)": 73.1, "r²SCAN-D4": 60.6, "LC-ωPBE-D3(BJ)": 81.1, "ωB97M-V in C-PCM": 77.5}, "energy_without_thermal_terms_by_ωB97M-V_kJ_per_mol": 20.2, "centre": "Si2", "centre's_charge": 0.68, "centre's_neighbours": [{"atoms": "Si2–Si10", "group": "SiH₂(Si), which leaves", "length_ang": 2.453, "bond_order": 0.82, "charge": 0.07}, {"atoms": "Si2–O1", "group": "OH", "length_ang": 1.721, "bond_order": 0.66, "charge": -0.84, "hydrogen_bonds_accepted": 1, "angle_from_the_leaving_atom": 96}, {"atoms": "Si2–Si3", "group": "SiH₂(Si)", "length_ang": 2.362, "bond_order": 0.92, "charge": 0.18, "angle_from_the_leaving_atom": 95}, {"atoms": "Si2–Si6", "group": "SiH(Si)(Si)", "length_ang": 2.397, "bond_order": 0.9, "charge": -0.01, "angle_from_the_leaving_atom": 97}, {"atoms": "Si2–O12", "group": "O(O)", "length_ang": 2.019, "bond_order": 0.32, "charge": -0.49, "hydrogen_bonds_accepted": 1, "angle_from_the_leaving_atom": 177}], "other_changing_bonds": [{"atoms": "O12–H31", "length_ang": 1.325, "bond_order": 0.32}, {"atoms": "O13–H31", "length_ang": 1.119, "bond_order": 0.52}]}, {"point": "intermediate 1", "what": "an adduct", "molecules": "Si₉H₁₅O₃⁻ + H₃O⁺ + 2 H₂O", "free_energy_at_25_C_kJ_per_mol": {"ωB97M-V": 73.1, "PBE0-D3(BJ)": 69.2, "r²SCAN-D4": 56.6, "LC-ωPBE-D3(BJ)": 80.8, "ωB97M-V in C-PCM": 78.4}, "energy_without_thermal_terms_by_ωB97M-V_kJ_per_mol": 16.1, "centre": "Si2", "centre's_charge": 0.73, "centre's_neighbours": [{"atoms": "Si2–Si10", "group": "SiH₂(Si), which leaves", "length_ang": 2.384, "bond_order": 0.89, "charge": 0.16}, {"atoms": "Si2–O1", "group": "OH", "length_ang": 1.73, "bond_order": 0.64, "charge": -0.85, "hydrogen_bonds_accepted": 1, "angle_from_the_leaving_atom": 132}, {"atoms": "Si2–Si3", "group": "SiH₂(Si)", "length_ang": 2.477, "bond_order": 0.78, "charge": 0.05, "angle_from_the_leaving_atom": 92}, {"atoms": "Si2–Si6", "group": "SiH(Si)(Si)", "length_ang": 2.385, "bond_order": 0.9, "charge": -0.01, "angle_from_the_leaving_atom": 107}, {"atoms": "Si2–O11", "group": "O(O)", "length_ang": 1.905, "bond_order": 0.4, "charge": -0.51, "hydrogen_bonds_accepted": 1, "angle_from_the_leaving_atom": 84}], "imaginary_modes_counted_as_real_per_cm": ["2i"]}, {"point": "saddle 2", "what": "Between the two ends of its descents, Si10–O11 forms, Si2–Si10 breaks, O11–O12 breaks, H16 moves from O1 to O12, H32 moves from O13 to O1 and H35 moves from O14 to O13.", "unstable_mode_per_cm": "119i", "that_mode_mostly_changes": ["Si10–O11", "O11–O12"], "free_energy_at_25_C_kJ_per_mol": {"ωB97M-V": 90.1, "PBE0-D3(BJ)": 77.6, "r²SCAN-D4": 52.4, "LC-ωPBE-D3(BJ)": 104.6, "ωB97M-V in C-PCM": 97.7}, "energy_without_thermal_terms_by_ωB97M-V_kJ_per_mol": 32.6, "centre": "Si2", "centre's_charge": 0.78, "centre's_neighbours": [{"atoms": "Si2–Si10", "group": "SiH₂(Si), which leaves", "length_ang": 2.492, "bond_order": 0.71, "charge": 0.12}, {"atoms": "Si2–O1", "group": "OH", "length_ang": 1.748, "bond_order": 0.58, "charge": -0.89, "hydrogen_bonds_accepted": 1, "angle_from_the_leaving_atom": 158}, {"atoms": "Si2–Si3", "group": "SiH₂(Si)", "length_ang": 2.366, "bond_order": 0.92, "charge": 0.16, "angle_from_the_leaving_atom": 95}, {"atoms": "Si2–Si6", "group": "SiH(Si)(Si)", "length_ang": 2.434, "bond_order": 0.83, "charge": -0.05, "angle_from_the_leaving_atom": 96}, {"atoms": "Si2–O11", "group": "O(O)", "length_ang": 1.785, "bond_order": 0.56, "charge": -0.53, "hydrogen_bonds_accepted": 1, "angle_from_the_leaving_atom": 72}], "other_changing_bonds": [{"atoms": "Si10–O11", "length_ang": 2.582, "bond_order": 0.11}, {"atoms": "O11–O12", "length_ang": 1.554, "bond_order": 0.88}, {"atoms": "O13–H35", "length_ang": 1.418, "bond_order": 0.26}, {"atoms": "O14–H35", "length_ang": 1.07, "bond_order": 0.58}], "other_imaginary_modes_counted_as_real_per_cm": ["12i"]}, {"point": "the products' complex", "molecules": "Si₉H₁₄O₂ + 4 H₂O", "free_energy_at_25_C_kJ_per_mol": {"ωB97M-V": -489.0, "PBE0-D3(BJ)": -468.4, "r²SCAN-D4": -483.1, "LC-ωPBE-D3(BJ)": -480.8, "ωB97M-V in C-PCM": -494.3}, "energy_without_thermal_terms_by_ωB97M-V_kJ_per_mol": -550.8, "centre": "Si2", "centre's_charge": 1.08, "centre's_neighbours": [{"atoms": "Si2–Si10", "group": "SiH₂(O)(Si), which leaves", "length_ang": 3.111, "bond_order": 0, "charge": 0.85}, {"atoms": "Si2–O1", "group": "OH", "length_ang": 1.644, "bond_order": 0.81, "charge": -0.88, "hydrogen_bonds_accepted": 1}, {"atoms": "Si2–Si3", "group": "SiH₂(Si)", "length_ang": 2.367, "bond_order": 0.91, "charge": 0.15}, {"atoms": "Si2–Si6", "group": "SiH(Si)(Si)", "length_ang": 2.365, "bond_order": 0.92, "charge": -0.03}, {"atoms": "Si2–O11", "group": "O(Si)", "length_ang": 1.672, "bond_order": 0.68, "charge": -0.99, "hydrogen_bonds_accepted": 1}]}], "barrier": {"at_25_C_kJ_per_mol": {"ωB97M-V": 90.1, "PBE0-D3(BJ)": 77.6, "r²SCAN-D4": 60.6, "LC-ωPBE-D3(BJ)": 104.6, "ωB97M-V in C-PCM": 97.7}, "range_over_the_methods_kJ_per_mol": 44.0, "that_range_as_percent_of_ωB97M-V's_barrier": 49, "by_ωB97M-V_it_runs": "from the separate reactants to saddle 2", "its_parts_by_ωB97M-V_kJ_per_mol": {"energy_in_a_vacuum": 3.1, "the_continuum": 29.5, "zero_point_energy": -0.6, "thermal_enthalpy": -3.5, "minus_T_times_entropy": 61.6}, "the_same_rise_by_the_structures'_B3LYP-D4_kJ_per_mol": 91.0}, "rates": [{"celsius": 25, "barrier_by_ωB97M-V_kJ_per_mol": 90.1, "log10_of_the_rate_per_second_with_1_mol_per_L_of_etchant": {"ωB97M-V": -3.0, "PBE0-D3(BJ)": -0.8, "r²SCAN-D4": 2.2, "LC-ωPBE-D3(BJ)": -5.5, "ωB97M-V in C-PCM": -4.3}, "log10_of_the_dilute_rate_constant_from_the_separate_reactants_by_ωB97M-V_L_per_mol_s": -3.0}, {"celsius": 80, "barrier_by_ωB97M-V_kJ_per_mol": 102.1, "log10_of_the_rate_per_second_with_1_mol_per_L_of_etchant": {"ωB97M-V": -2.2, "PBE0-D3(BJ)": -0.4, "r²SCAN-D4": 2.2, "LC-ωPBE-D3(BJ)": -4.4, "ωB97M-V in C-PCM": -3.4}}], "net_reaction": {"about": "That bond's reaction with the neutral reagent, between separate molecules in the continuum with no explicit water, each at 1 mol/L but for water, which is pure. The path's own products may differ from these, as by taking up water. Against eight measured equilibria, ωB97M-V's net reactions are 28 kJ/mol (109%) too favourable for the four in which HF replaces a borate's OH, and 6 (47%) off on average for the rest.", "smiles": "OO + O[Si]12[SiH2][SiH]3[SiH2][SiH]([SiH2][SiH]1[SiH2]3)[SiH2]2 >> O + O[Si]12O[SiH2][SiH]3[SiH2][SiH]([SiH2][SiH]1[SiH2]3)[SiH2]2", "free_energy_at_25_C_kJ_per_mol": {"ωB97M-V": -508.2, "PBE0-D3(BJ)": -481.7, "r²SCAN-D4": -497.2, "LC-ωPBE-D3(BJ)": -498.8, "CCSD(T)": -513.6, "ωB97M-V in C-PCM": -510.2}, "energy_without_thermal_terms_by_ωB97M-V_kJ_per_mol": -525.0}, "other_saddles_or_held_points": {"about": "These are the structures' own B3LYP-D4 energies, with no thermal terms, above the reactants' complex. None is on the paths above.", "list": [{"between": ["the products' complex", "an adduct"], "is_a_saddle": true, "energy_kJ_per_mol": 63.1, "changing_bonds_ang": ["Si–Si 2.48", "Si–O 2.59", "O–O 1.59"]}, {"between": ["the products' complex", "a side reaction's product"], "is_a_saddle": true, "energy_kJ_per_mol": 72.2, "changing_bonds_ang": ["Si–Si 2.50", "Si–O 2.58", "O–O 1.57"]}]}, "starts_in_the_search": 8109, "series": ["A bond under the dimer of a nine-atom cage cut from Si(100) and capped with H, in which what changes is the centre's groups", "Si–Si bonds of a centre with OH in cages cut from silicon, in which what changes is the site", "Si(OH)–Si under the dimer of a nine-atom cage cut from Si(100) and capped with H with each etchant"], "structures_ang": {"the separate cluster": ["O 1.632 2.404 2.066", "Si 0.720 1.364 1.121", "Si -0.657 0.031 2.483", "Si -0.992 -1.826 1.080", "Si -2.160 -1.159 -0.849", "Si -1.082 0.624 -1.941", "Si 1.153 0.042 -2.372", "Si 1.981 -0.185 -0.182", "Si 1.240 -2.302 0.526", "Si -0.736 2.389 -0.426", "H 2.243 3.008 1.614", "H 0.052 -0.396 3.721", "H -1.915 0.724 2.873", "H -1.702 -2.949 1.753", "H -3.542 -0.747 -0.473", "H -2.273 -2.315 -1.782", "H -1.847 1.025 -3.154", "H 1.828 1.151 -3.103", "H 1.306 -1.205 -3.169", "H 3.453 0.009 -0.069", "H 1.387 -3.340 -0.531", "H 1.971 -2.763 1.740", "H -0.075 3.524 -1.130", "H -1.987 2.892 0.205"], "the reactants' complex": ["O -0.975 -0.475 2.113", "Si -0.759 -0.890 0.508", "Si 0.152 -3.034 0.139", "Si 1.004 -2.781 -2.037", "Si 2.265 -0.825 -1.723", "Si 0.667 0.576 -0.716", "Si -0.656 1.358 -2.496", "Si -2.049 -0.501 -2.852", "Si -0.748 -2.335 -3.544", "Si -2.802 -0.884 -0.659", "O -1.848 2.456 1.188", "O -2.291 1.860 2.426", "O 0.352 3.769 1.995", "O 1.247 -0.316 3.530", "O 2.423 2.019 2.651", "H 1.724 0.493 3.223", "H -0.853 -4.125 0.269", "H 1.276 -3.321 1.076", "H 1.799 -3.951 -2.507", "H 2.817 -0.259 -2.985", "H 3.404 -1.107 -0.805", "H 1.272 1.657 0.103", "H -1.474 2.539 -2.107", "H 0.153 1.724 -3.690", "H -3.152 -0.258 -3.824", "H -0.175 -2.058 -4.892", "H -1.618 -3.539 -3.666", "H -3.537 -2.169 -0.508", "H -3.695 0.223 -0.219", "H 0.167 4.300 2.784", "H -1.847 0.971 2.394", "H 1.086 3.166 2.257", "H -1.024 2.942 1.471", "H -0.142 -0.432 2.672", "H 1.843 -1.054 3.328", "H 2.922 1.868 1.831", "H 3.070 2.391 3.272"], "saddle 1": ["O -0.167 2.298 -0.630", "Si -0.109 0.866 0.323", "Si -1.646 0.377 2.049", "Si -0.933 -1.758 2.741", "Si -0.422 -2.803 0.701", "Si 0.943 -1.188 -0.328", "Si 3.032 -1.409 0.721", "Si 2.633 -0.298 2.745", "Si 1.052 -1.520 3.976", "Si 1.658 1.637 1.839", "O -2.564 1.245 -1.197", "O -1.500 0.267 -1.013", "O -0.864 0.026 -3.357", "O -2.987 0.704 -4.760", "O 0.765 2.059 -3.221", "H 0.236 3.084 -0.232", "H -3.076 0.306 1.638", "H -1.562 1.337 3.188", "H -1.950 -2.493 3.548", "H 0.255 -4.119 0.882", "H -1.668 -3.040 -0.081", "H 1.028 -1.403 -1.800", "H 4.107 -0.709 -0.040", "H 3.431 -2.838 0.854", "H 3.867 -0.084 3.557", "H 0.754 -0.812 5.255", "H 1.599 -2.859 4.336", "H 1.210 2.567 2.923", "H 2.773 2.361 1.142", "H -2.043 2.075 -1.229", "H -1.147 0.079 -2.276", "H -1.673 0.274 -3.904", "H -0.192 0.776 -3.453", "H -3.367 -0.034 -5.264", "H -3.694 0.979 -4.154", "H 0.517 2.224 -2.279", "H 1.706 1.824 -3.200"], "intermediate 1": ["O 0.376 2.453 0.222", "Si 0.169 0.740 0.351", "Si 2.610 0.332 0.471", "Si 2.929 -1.539 1.854", "Si 1.522 -0.906 3.620", "Si -0.402 -0.235 2.451", "Si -1.458 -2.240 1.824", "Si -0.136 -2.921 0.008", "Si 2.017 -3.424 0.798", "Si -0.100 -0.960 -1.300", "O -1.656 1.126 -0.034", "O -2.231 2.205 0.776", "O -0.190 3.675 -2.158", "O -2.253 2.155 -2.249", "O -2.226 0.652 -4.369", "H 1.215 2.792 0.569", "H 3.347 1.460 1.134", "H 3.313 0.137 -0.837", "H 4.332 -1.816 2.284", "H 2.137 0.230 4.368", "H 1.242 -1.987 4.607", "H -1.305 0.605 3.290", "H -2.854 -1.989 1.363", "H -1.522 -3.256 2.913", "H -0.696 -4.090 -0.732", "H 2.883 -3.831 -0.346", "H 1.956 -4.585 1.733", "H -1.359 -0.944 -2.101", "H 1.026 -0.986 -2.276", "H -1.478 2.821 -2.329", "H -1.497 2.854 0.764", "H 0.090 3.320 -1.276", "H -0.383 4.615 -2.012", "H -2.240 1.540 -3.056", "H -2.029 1.621 -1.374", "H -3.082 0.652 -4.826", "H -2.070 -0.276 -4.129"], "saddle 2": ["O -0.374 -2.287 0.795", "Si -0.065 -0.569 0.875", "Si -1.790 0.316 2.232", "Si -3.124 1.610 0.793", "Si -3.221 0.199 -1.077", "Si -0.950 -0.335 -1.381", "Si -0.052 1.541 -2.463", "Si 0.160 3.002 -0.646", "Si -1.963 3.558 0.183", "Si 1.258 1.542 0.839", "O 1.389 -0.817 1.879", "O 1.461 -2.132 2.704", "O 0.887 -3.645 -1.104", "O 2.718 -2.088 -1.734", "O 3.642 -1.397 0.491", "H -0.007 -2.730 1.585", "H -1.275 1.131 3.372", "H -2.652 -0.749 2.830", "H -4.459 1.961 1.361", "H -3.871 0.831 -2.262", "H -4.013 -1.020 -0.738", "H -0.836 -1.551 -2.240", "H -0.892 2.048 -3.586", "H 1.303 1.252 -3.018", "H 0.923 4.247 -0.963", "H -2.746 4.318 -0.835", "H -1.818 4.450 1.370", "H 1.416 2.203 2.172", "H 2.646 1.418 0.292", "H 3.125 -1.761 -0.818", "H 1.226 -1.790 3.585", "H 0.351 -3.157 -0.409", "H 0.276 -3.813 -1.839", "H 2.359 -1.309 -2.195", "H 1.909 -2.750 -1.509", "H 2.855 -1.122 1.031", "H 4.202 -0.607 0.427"], "the products' complex": ["O 0.240 -1.303 1.801", "Si 0.034 -0.697 0.287", "Si 1.079 -1.961 -1.420", "Si -0.489 -1.817 -3.166", "Si -2.512 -2.118 -2.004", "Si -2.274 -0.603 -0.220", "Si -2.663 1.538 -1.108", "Si -0.795 2.008 -2.454", "Si -0.491 0.345 -4.088", "Si 0.998 1.999 -0.931", "O 0.670 0.848 0.237", "O 0.786 1.988 2.904", "O 3.199 0.865 3.522", "O -0.932 0.047 3.919", "O 2.688 -1.658 2.675", "H 1.181 -1.477 2.123", "H 1.221 -3.380 -0.993", "H 2.420 -1.432 -1.790", "H -0.269 -2.824 -4.242", "H -2.620 -3.517 -1.507", "H -3.708 -1.823 -2.838", "H -3.149 -0.905 0.946", "H -2.751 2.553 -0.022", "H -3.930 1.576 -1.887", "H -0.888 3.342 -3.110", "H -1.589 0.441 -5.091", "H 0.795 0.596 -4.796", "H 1.127 3.293 -0.219", "H 2.298 1.671 -1.572", "H 0.749 1.685 1.976", "H 0.125 1.412 3.355", "H 2.329 1.316 3.365", "H 3.356 0.938 4.476", "H -0.612 -0.530 3.188", "H -1.872 0.190 3.731", "H 3.306 -1.854 1.954", "H 2.942 -0.752 3.000"]}, "run_times": ["search by a learned potential (OrbMol-v2) plus a model of solvation (37 atoms): 785 s on 32 vCPUs (Intel Xeon).", "convergence of saddles, with the descents to their ends, by B3LYP-D4 in C-PCM water, in PySCF, 6 runs (37 atoms): 1,006 to 4,738 s each on 16 vCPUs (AMD EPYC, Intel Xeon).", "relaxation of the lowest candidates by B3LYP-D4 in C-PCM water, in PySCF, 5 runs (24 to 37 atoms): 134 to 1,409 s each on 16 vCPUs (AMD EPYC, Intel Xeon).", "vibrations by B3LYP-D4 in C-PCM water, in PySCF, 16 runs (24 to 37 atoms): 649 to 1,802 s each on 32 vCPUs (AMD EPYC, Intel Xeon).", "def2-TZVPD single points in PySCF, in four functionals in SMD water, and in ωB97M-V also in C-PCM and a vacuum, 8 runs (25 to 37 atoms): 645 to 2,378 s each on 8 vCPUs (AMD EPYC, Intel Xeon).", "search by a learned potential (OrbMol-v2) plus a model of solvation, 3 runs (13 to 25 atoms): 40 to 121 s each on 16 vCPUs (AMD EPYC).", "relaxation of the lowest candidates by B3LYP-D4 in C-PCM water, in PySCF, 3 runs (3 to 13 atoms): 17 to 130 s each on 4 vCPUs (AMD EPYC).", "vibrations by B3LYP-D4 in C-PCM water, in PySCF, 3 runs (3 to 13 atoms): 7 to 184 s each on 4 vCPUs (AMD EPYC, Intel Xeon).", "search by a learned potential (OrbMol-v2) plus a model of solvation, 2 runs (3 to 4 atoms): 10 to 60 s each on 4 vCPUs (AMD EPYC).", "def2-TZVPD single points in PySCF, in four functionals in SMD water, and in ωB97M-V also in C-PCM and a vacuum, 4 runs (3 to 24 atoms): 18 to 795 s each on 4 vCPUs (AMD EPYC, Intel Xeon)."]}